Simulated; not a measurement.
{"formula": "BaCu2GeS4", "space_group": "P3_121", "property": "each d shell's own U and V, and the gap and moments with them", "method": {"name": "linear response for U and V in r²SCAN, starting from the crystal as relaxed in r²SCAN", "program": "dft", "settings": {"element": "Cu"}, "run_in": "r²SCAN+U+V", "as_run": ["Linear response in the DFT code, in r²SCAN, gives this crystal no U. Cu has a full d shell, with every orbital at least 97% filled, and a full shell barely responds to a shift of its levels, so that a U from it would mean nothing."], "in_general": "U, the repulsion within a d shell, and V, that with the ligands' p shells, come from their occupations' response to shifted levels, self-consistently in r²SCAN, on the ground state's structure and magnetic order. A U belongs to its functional and orbitals, here the 2+ ions'. Gaps missed measured ones by 0.4 eV on average in chlorides, bromides and chalcogenides, and 1 in oxides. MnF₂'s is over 3 eV too narrow. The DFT code calculates the states, their responses and each U and V. Our own scripts take means, gaps and orbitals' shares from its outputs, and the middle of any V that it gives only as a range."}, "values": {"mean_U_by_linear_response_in_r²SCAN_in_eV": null, "mean_V_to_the_ligands_by_linear_response_in_r²SCAN_in_eV": null, "band_gap_by_r²SCAN+U+V_in_eV": null, "band_gap_by_r²SCAN+U_with_its_own_U_and_no_V_in_eV": null, "largest_moment_of_an_atom_by_r²SCAN+U+V_in_μB": null}, "structure": {"cell": {"a": 6.229, "c": 15.446}, "sites": [["Ba", "3a", 0.4318, 0, "1/3"], ["Cu", "6c", 0.0684, 0.4218, 0.4221], ["Ge", "3b", 0.2886, 0, "5/6"], ["S", "6c", 0.0461, 0.5306, 0.0528], ["S", "6c", 0.0944, 0.7632, 0.498]], "relaxed_in": "r²SCAN", "starting_structure": "a measured one from the Crystallography Open Database"}, "notes_on_the_results": {"notes": ["Linear response in the DFT code, in r²SCAN, gives this crystal no U. Cu has a full d shell, with every orbital at least 97% filled, and a full shell barely responds to a shift of its levels, so that a U from it would mean nothing."], "on_the_method": {"caveats": ["It was published in P3₁, but has P3₁21 within 0.1 Å."]}}, "run_times": {"this_calculation": ["r²SCAN+U+V ground state (24 atoms, 4 k-points): 4 s on 32 vCPUs (Intel Xeon)."]}}